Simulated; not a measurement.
{"formula": "Mg3Pd2PtGa3", "space_group": "P-62m", "property": "relaxed structure and formation energy", "method": {"name": "r²SCAN", "program": "dft", "known_error": "On alloys and other crystals with few anions or none in our tests, it missed measured formation enthalpies by 0.05 eV per atom and volumes by 1.5% on average. Its competing phases and elements may have used any of our builds. Put on one zero, their energies agreed within 0.13 meV per atom in nine of ten, but about one magnetic run in fifty ended in another state."}, "notes": ["DFT took every step of the relaxation. No distortion of lower symmetry was looked for, except any that an order of spins or orbitals brings, so the crystal may be unstable against one.", "The values with spin–orbit coupling rest on a further run, with no atom moved. All the others leave it out.", "The hull is built from a list of measured and predicted phases of these elements, in the same method. Most of those were relaxed by a learned potential and then loosely by DFT, which in a few left the potential's cell as it was.", "In our tests the cohesive energies of 22 transition metals missed by 0.4 eV per atom on average, and a compound carries its elements' errors in proportion.", "The states at the Fermi level are averaged over about 0.1 eV.", "Our list of phases has no other structure of this formula, so none was compared."], "caution": "Some of these results are doubtful; see the notes after them.", "values": {"formation_energy_eV_per_atom": -0.622, "energy_above_hull_meV_per_atom": 37, "cohesive_energy_eV_per_atom": 3.68, "band_gap_eV": 0.0, "states_at_fermi_level_per_eV_per_atom": 0.26, "unenhanced_sommerfeld_coefficient_mJ_per_K2_per_mol_of_atoms": 0.62, "density_g_per_cm3": 7.53, "volume_Å3_per_atom": 16.92, "magnetic_order": "none", "formation_energy_with_spin_orbit_eV_per_atom": -0.616, "band_gap_with_spin_orbit_eV": 0.0, "states_at_fermi_level_with_spin_orbit_per_eV_per_atom": 0.26, "dimensions_of_bonding": 3, "is_polar": false, "nearest_neighbours_Å": {"Pd–Ga": 2.56, "Pt–Ga": 2.58, "Mg–Pt": 2.77}, "neighbours": {"Mg": "1 Pt at 2.77 Å, 4 Pd at 2.81 Å and 6 Ga (2 at 2.97 and 4 at 3.08 Å)", "Pd": "3 Ga at 2.56 Å and 6 Mg at 2.81 Å", "Pt": "6 Ga at 2.58 Å and 3 Mg at 2.77 Å", "Ga": "2 Pd at 2.56 Å, 2 Pt at 2.58 Å, 6 Mg (2 at 2.97 and 4 at 3.08 Å) and 2 Ga at 3.02 Å"}, "shortest_distances_of_other_pairs_Å": {"Mg–Mg": 3.56, "Pd–Pd": 3.82, "Pt–Pt": 3.82}, "lowest_mixture_of_other_formulas": [{"formula": "Mg2PtGa", "space_group": "P6_3/mmc", "share_of_atoms": 0.444, "formation_energy_eV_per_atom": -0.709, "structure_is_from": "OQMD"}, {"formula": "MgPdGa", "space_group": "Pnma", "share_of_atoms": 0.333, "formation_energy_eV_per_atom": -0.594, "structure_is_by_analogy": true}, {"formula": "PdGa", "space_group": "P2_13", "share_of_atoms": 0.222, "formation_energy_eV_per_atom": -0.656, "structure_is_from": "the Materials Project"}], "energy_above_that_mixture_meV_per_atom": 37}, "structure": {"cell": {"a": 6.786, "c": 3.818}, "sites": [["Mg", "3f", 0.4076, 0, 0], ["Pd", "2d", "1/3", "2/3", 0.5], ["Pt", "1a", 0, 0, 0], ["Ga", "3g", 0.7432, 0, 0.5]], "relaxed_in": "r²SCAN", "before_relaxation": {"source": "a calculated one from the Open Quantum Materials Database", "space_group": "P-62m", "cell": {"a": 6.901, "c": 3.796}, "sites": [["Mg", "3f", 0.4059, 0, 0], ["Pd", "2d", "1/3", "2/3", 0.5], ["Pt", "1a", 0, 0, 0], ["Ga", "3g", 0.7403, 0, 0.5]]}}, "notes_on_the_results": {"notes": ["Started from a learned potential's guess instead, DFT relaxes the crystal into another form, which isn't clearly lower.", "The formation energy is relative to hcp Mg, fcc Pd (ferromagnetic in r²SCAN, unlike the real metal; the moments lower that metal by about 10 meV per Pd atom), fcc Pt and α-Ga.", "No lower state came from starting with parallel spins."]}, "run_times": {"relaxation_and_ground_state": ["The learned potential PET-MAD, first guess at the structure, which DFT may not use (9 atoms): 13 s on 4 vCPUs (AMD EPYC).", "r²SCAN single point, 10 runs (9 atoms): from 10 s (250 k-points, light settings) to 20 s (686 k-points) on 4 vCPUs (AMD EPYC), summing to 2.4 min.", "r²SCAN relaxation, 4 runs (9 atoms): from 14 s (112 k-points, 5 steps) to 43 s (300 k-points, 12 steps) on 4 vCPUs (AMD EPYC), summing to 1.8 min.", "r²SCAN relaxation, 2 runs (9 atoms): 15 s (686 k-points, 6 steps) and 15 s (637 k-points, 5 steps) on 16 vCPUs (AMD EPYC).", "r²SCAN single point with band energies (9 atoms, 360 k-points, bands at 144 k-points): 13 s on 16 vCPUs (AMD EPYC).", "r²SCAN single point with density of states (9 atoms, 200 k-points, 1,600-point k-mesh for the density of states): 32 s on 4 vCPUs (AMD EPYC).", "r²SCAN+SOC single point with density of states (9 atoms, 200 k-points, 1,600-point k-mesh for the density of states): 25 s on 16 vCPUs (AMD EPYC).", "Together these used 38 vCPU-minutes."]}}